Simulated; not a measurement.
{"formula": "NiBi", "space_group": "P6_3/mmc", "property": "relaxed structure and formation energy", "method": {"name": "r²SCAN", "program": "dft", "known_error": "On compounds other than oxides and halides in our tests, it missed measured formation enthalpies by 0.06 eV per atom and volumes by 1.6% on average."}, "notes": ["A learned potential took the relaxation's first steps, and DFT finished it. No distortion of lower symmetry was looked for, except any that an order of spins or orbitals brings, so the crystal may be unstable against one.", "The values with spin–orbit coupling rest on a further run, with no atom moved. All the others leave it out. In our tests on four compounds of Pb, formation energies lay 0.12 eV per atom below measured enthalpies on average without the coupling, and 0.03 below with it.", "The hull is built from a list of measured and predicted phases of these elements, in the same method. Most of those were relaxed by a learned potential and then loosely by DFT, which in a few left the potential's cell as it was.", "In our tests the cohesive energies of 22 transition metals missed by 0.4 eV per atom on average, and a compound carries its elements' errors in proportion.", "Without spin–orbit coupling, which lowers free atoms of Tl, Pb, Bi and Po, the cohesive energy is too high.", "The states at the Fermi level are averaged over about 0.1 eV.", "The formation energy is relative to ferromagnetic fcc Ni and rhombohedral Bi.", "The relaxed crystal is itself among the listed phases, one from the Materials Project."], "values": {"formation_energy_eV_per_atom": 0.024, "energy_above_hull_meV_per_atom": 24, "cohesive_energy_eV_per_atom": 3.44, "band_gap_eV": 0.0, "states_at_fermi_level_per_eV_per_atom": 0.63, "unenhanced_sommerfeld_coefficient_mJ_per_K2_per_mol_of_atoms": 1.47, "density_g_per_cm3": 11.56, "volume_Å3_per_atom": 19.23, "magnetic_order": "none", "formation_energy_with_spin_orbit_eV_per_atom": 0.085, "band_gap_with_spin_orbit_eV": 0.0, "states_at_fermi_level_with_spin_orbit_per_eV_per_atom": 0.68, "dimensions_of_bonding": 3, "is_polar": false, "nearest_neighbours_Å": {"Ni–Ni": 2.62, "Ni–Bi": 2.71}, "neighbours": {"Ni": "2 Ni at 2.62 Å and 6 Bi at 2.71 Å", "Bi": "6 Ni at 2.71 Å"}, "shortest_distances_of_other_pairs_Å": {"Bi–Bi": 3.54}, "lowest_mixture_of_other_formulas": [{"formula": "Bi", "share_of_atoms": 0.5}, {"formula": "Ni", "share_of_atoms": 0.5}], "energy_above_that_mixture_meV_per_atom": 24}, "measured": ["The measured enthalpy of formation is −0.0384 eV per atom, at 298 K, by solution calorimetry, taken here to be of the form with space group P6_3/mmc (Agarwal et al., The Journal of Chemical Thermodynamics, 2012).", "A measured enthalpy of formation is usually for about 298 K, and from the elements in their standard states. It includes zero-point motion and the heat that the compound and its elements take up from 0 K, which a calculated formation energy leaves out.", "Measured: band gap 0 eV (B8_1, a metal, no gap).", "Measured: formation enthalpy -7.8 kJ/mol.", "Measured: formation enthalpy -1.85 kcal/mol (298 K)."], "structure": {"cell": {"a": 4.116, "c": 5.242}, "sites": [["Ni", "2a", 0, 0, 0], ["Bi", "2c", "1/3", "2/3", 0.25]], "relaxed_in": "r²SCAN", "before_relaxation": {"source": "a calculated one from the Materials Project", "space_group": "P6_3/mmc", "cell": {"a": 4.118, "c": 5.244}, "sites": [["Ni", "2a", 0, 0, 0], ["Bi", "2c", "1/3", "2/3", 0.25]]}}, "notes_on_the_results": {"notes": ["Another structure of this formula, one from the Materials Project in space group Cm, lies 3 meV per atom above the crystal, which counts as a tie, and has nearly the same volume.", "No lower state came from starting with parallel or opposed spins."]}, "run_times": {"relaxation_and_ground_state": ["r²SCAN single point, 13 runs: from 2 s (4 atoms, 648 k-points, light settings) to 3.1 min (8 atoms, 432 k-points, spin-polarised, light settings) on 4 vCPUs, summing to 6.9 min.", "r²SCAN relaxation, 2 runs (4 atoms, 567 k-points, spin-polarised, 5 steps): 55 to 89 s each on 4 vCPUs.", "r²SCAN relaxation (4 atoms, 3,328 k-points, 5 steps): 20 s on 16 vCPUs (AMD EPYC).", "r²SCAN single point with band energies (4 atoms, 800 k-points, bands at 228 k-points): 16 s on 4 vCPUs (Intel Xeon).", "r²SCAN single point with density of states (4 atoms, 2,156 k-points): 18 s on 4 vCPUs (Intel Xeon).", "r²SCAN+SOC single point with density of states (4 atoms, 2,156 k-points): 40 s on 16 vCPUs (Intel Xeon).", "Together these used 55 vCPU-minutes."]}}